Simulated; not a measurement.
{"formula": "KScO2", "space_group": "R-3m", "property": "point defect", "of": {"defect": "interstitial K"}, "method": {"name": "r²SCAN supercell at one k-point, searched from several starting structures in PBEsol, relaxed in VASP, given its energies by single points in our DFT code, corrected for its size, and set against HSE06's band edges", "program": "VASP 6.6.1 for the supercells' structures, with our DFT code for their energies, our DFT code for the band edges and the permittivity, and pydefect 0.10.1 for the correction", "known_error": "This sort of defect wasn't checked systematically, but donors' levels deeper than 0.1 eV were 0.4 eV from measured ones on average, and anion vacancies' 0.6 eV; formation energies were 0.5 eV off for Schottky and Frenkel pairs, nearly all in halides, and a like calculation of neutral oxygen vacancies was 0.8 eV off. All those tests but the oxygen vacancies' had VASP's energies for the supercells, and not our DFT code's. The cells weren't relaxed again in our DFT code, which would usually change the energies only slightly. A capture's relaxation and emission peak are more sensitive to that."}, "notes": ["Charges from +1 to −1 were calculated, in a supercell of 64 atoms whose images lie 9.6 Å apart. There, at one mean-value k-point, away from Γ, VASP relaxed six defect structures with PBEsol, and then, with r²SCAN, the best at each charge that the defect held. A relaxation stops, often at its first step in the second functional, once it is predicted to gain under 4 meV more in the first or 8 meV in the second, and that gain is counted. One that runs out of steps may have up to 50 meV left. The size correction (after Kumagai and Oba) uses a static permittivity of 8.4 to 19.0 by axis.", "O₂ is taken as no richer than at 1000 K and 1 bar, and all else is at 0 K.", "Only its likeliest places were calculated, so a lower one may have been missed. Only the nearest neighbours are listed, so longer bonds may be left out. HSE06 often makes so wide a gap too narrow, by a few tenths of an eV or, in the widest, by over 2 eV, so levels may lie further from one edge or both than is given, and one just inside the true gap may be missed. The edges' error also passes into the formation energies of charged states, and of those with a shallow or localised carrier.", "The remaining notes are on the crystal's structure and ground state.", "The gap in r²SCAN is typically 20 to 30% too narrow, by our tests."], "values": {"host_band_gap_eV": 5.36, "stable_charges": [1, 0], "further_charges_may_be_stable": true, "transition_levels": [{"charges": "+1/0", "above_valence_band_eV": 4.87, "below_conduction_band_eV": 0.5, "kind": "electron localised at the defect"}], "formation_energy_with_fermi_level_at_valence_band_top_eV": {"+1": 0.83, "0": 5.69}, "formation_energy_with_fermi_level_in_mid_gap_eV": 3.51, "growth_for_these_energies": {"favours_the_defect": "most", "chemical_potentials_from_elements_at_0_K_eV": {"K": 0.0}, "in_equilibrium_with": ["elemental K"]}, "opposite_growth": {"chemical_potentials_from_elements_at_0_K_eV": {"K": -1.91}, "in_equilibrium_with": ["O₂ gas at 1000 K and 1 bar", "solid Sc₂O₃ from the Materials Project"], "adds_to_formation_energy_eV": 1.91}, "unpaired_electrons": {"+1": 0, "0": 1}, "capture_of_a_carrier": {"charge_before": 0, "captures": "hole", "zero_phonon_line_eV": 4.87, "relaxation_energy_eV": 0.95, "mean_phonon_energy_meV": 59, "huang_rhys_factor": 16.0, "classical_barrier_to_nonradiative_capture_eV": 4.05, "emission_peak_if_radiative_eV": 3.92, "emission_width_at_300_K_eV": 0.62}}, "structure": {"cell": {"a": 3.213, "c": 18.314}, "sites": [["K", "3a", 0, 0, 0], ["Sc", "3b", 0, 0, 0.5], ["O", "6c", 0, 0, 0.226]], "relaxed_in": "r²SCAN", "starting_structure": "a calculated one from the Materials Project"}, "ground_state": {"method": "r²SCAN", "program": "our DFT code", "energy_above_hull_meV_per_atom": 0, "magnetic_order": "none"}, "notes_on_the_results": {"notes": ["Aligned by the mean electrostatic potential, HSE06's valence-band top lies 0.71 eV below r²SCAN's, and its conduction-band bottom 0.48 eV above r²SCAN's, whose gap is 4.18 eV with the supercell's settings. Unless it is said below, a deep level stays put while those edges move, so its depth changes by that edge's shift.", "The formation energies and levels are from single points in our DFT code with r²SCAN, at the same k-point, on the structures that VASP relaxed: the perfect cell's and the defect's at a charge of +1, and also as the trapped electron distorts it. The elements' energies are our DFT code's too, as the chemical potentials are. The structures, the spins, the orbitals that decide which states count and the relaxation that follows a capture are VASP's. So are r²SCAN's own gap and band edges above, and the energy by which the perfect crystal traps a carrier, which therefore compares only roughly with the energies here.", "At the level (+1/0) the electron is localised on a single Sc (one with 6 O neighbours). Its energy is taken from the orbital that it fills, in the distorted cell with that orbital empty, since r²SCAN would spread it out, and moves with the conduction-band bottom from r²SCAN to HSE06. It isn't known whether the defect can turn negative, since no starting structure put a second electron into the first one's distortion.", "At a charge of +1, it has 4 O at 2.44 Å, 3 K at 2.55 Å and 1 Sc at 2.78 Å. At a charge of 0 the defect has the localised electron. 63% of its orbital is on one Sc. The Sc's 6 bonds to O, of 2.08 to 2.25 Å, lengthen by between 0.05 and 0.12 Å.", "At a charge of 0 the defect can capture a hole from the valence-band top, which frees 4.87 eV. The atoms then move, by 1.7 amu^½ Å in mass-weighted distance, and give 0.95 eV to phonons, so the emission peaks at 3.92 eV. Of that relaxation, 0.40 eV is the correction for the cell's size, mostly for the ions' polarisation beyond it. The motion and its forces are only those within the cell. By the forces that set off that motion, the phonons' mean energy is 59 meV, and so the Huang–Rhys factor is 16. That makes the band 0.56 eV wide at half its height in the cold, and 0.62 eV at 300 K. The two states' parabolas cross 4.0 eV up, which is the classical barrier to capture without light. Any error in HSE06's gap passes into these energies. Stiff modes rule the phonons' mean energy, so the Huang–Rhys factor is a lower bound. The hole is taken from its band's edge, though by this method it first traps itself in this crystal, by 0.43 eV, which would lower the zero-phonon line by as much. In our tests in GaN, this method's emission peaks were 0.15 to 0.9 eV too low."]}, "run_times": {"this_property": ["Our DFT code, r²SCAN single point (4 atoms, 196 k-points): 2 s on 4 vCPUs (AMD EPYC).", "Our DFT code, HSE06 single point with band energies (4 atoms, 100 k-points, bands at 4 k-points): 77 s on 16 vCPUs (Intel Xeon).", "Our DFT code, r²SCAN single point with band energies (4 atoms, 432 k-points, bands at 4 k-points): 4 s on 4 vCPUs (AMD EPYC).", "Our DFT code, r²SCAN DFPT Γ-point phonons, permittivity and Born charges with their ground state (4 atoms, 196 k-points, further k-points of its own for the field's response): 13 s on 4 vCPUs (AMD EPYC).", "pydefect, finite-size charge corrections, 11 runs: 2 to 4 s each on 4 vCPUs (AMD EPYC), summing to 27 s.", "Our DFT code, r²SCAN single point, 3 runs (1 k-point): from 16 s (64 atoms) to 77 s (65 atoms, charged cell) on 4 vCPUs (Intel Xeon), summing to 2.2 min.", "Our DFT code, r²SCAN single point with band energies (4 atoms, 432 k-points, bands at 26 k-points): 20 s on 4 vCPUs (Intel Xeon).", "Its runs, timed or not, include those on the perfect crystal, and any on an element, but not those behind its hull of competing phases."]}}